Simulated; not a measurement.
{"formula": "LaZnGa", "space_group": "P6_3/mmc", "property": "pair of antisites", "of": {"defect": "two of Ga, La and Zn on each other's sites", "charge": 0}, "method": {"name": "r²SCAN supercell, relaxed in a fixed cell", "program": "dft", "known_error": "It wasn't checked against measurement; in our tests larger cells changed it by up to 0.52 eV, and may change it by more where the two atoms aren't neighbours or leave their sites."}, "notes": ["The remaining notes are on the crystal's structure and ground state.", "A real form can lie above another if it is made at high pressure or temperature. DFT can also misrank two forms, as r²SCAN puts rutile above anatase, and hcp Co above bcc."], "caution": "The crystal's structure or ground state is in some doubt; see the notes after the results.", "structure": {"cell": {"a": 4.493, "c": 8.049}, "sites": [["La", "2a", 0, 0, 0], ["Zn", "2c", "1/3", "2/3", 0.25], ["Ga", "2d", "1/3", "2/3", 0.75]], "relaxed_in": "r²SCAN", "starting_structure": "a calculated one from the Materials Project"}, "values": {"energy_to_exchange_two_nearby_atoms_eV": null}, "ground_state": {"method": "r²SCAN", "program": "dft", "energy_above_hull_meV_per_atom": 24, "magnetic_order": "none"}, "notes_on_the_results": {"notes": ["Its energy isn't settled. A pair that lies 3.57 eV above the cheapest fails a check. The crystal itself has a lower form, into which the defect lets it relax. With both atoms back on their own sites, the supercell of 48 atoms relaxes to 20 meV per atom under the crystal, or 0.96 eV in all. There Ga has moved furthest, by 0.24 Å, and to within 0.1 Å the space group is P6_3mc. In a supercell of 48 atoms that repeats every 11.2 Å, the calculation gave 0.25 eV for the exchange of Ga–Zn (2.59 Å). A lone swap's energy in this crystal may be very different, so nothing here counts as a value. A learned potential (PET-OMat) finds the crystal itself ready to distort, which may be its own error, so DFT started from the undistorted crystal. Other minima weren't looked for, and one may be lower. La–Zn (3.28 Å) and Ga–La (3.28 Å) don't count, since on relaxing one of the two atoms goes back to its own site.", "The remaining notes are on the crystal's structure and ground state.", "The crystal lies 24 meV per atom above another structure of this formula, one built by analogy with a form of ErZnGa, in space group P6_3mc."]}, "run_times": {"this_property": ["The learned potential PET-OMat, relaxations of a supercell with an antisite pair, 2 runs (48 atoms): 35 s (2 defect positions) and 36 s (3 defect positions) on 16 vCPUs.", "r²SCAN relaxation in a fixed cell, 7 runs (48 atoms, 16 k-points): from 36 s (4 steps) to 2.8 min (14 steps) on 16 vCPUs (AMD EPYC), summing to 13 min.", "r²SCAN single point, 2 runs (6 atoms): 7 s (128 k-points) and 21 s (1,024 k-points) on 4 vCPUs (AMD EPYC).", "r²SCAN single point, 3 runs (48 atoms, 128 k-points): 2.1 to 4.2 min each on 16 vCPUs (AMD EPYC), summing to 10 min.", "Together these used 6.6 vCPU-hours.", "Its runs, timed or not, include those on the perfect crystal."]}}